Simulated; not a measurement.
{"material": "amorphous Si₀.₆Ho₀.₄O₁.₈ on 4H-SiC", "family": "amorphous insulators on GaN and silicon carbide", "design": {"channel": "4H-SiC", "host": "Si", "guest": "Ho", "share": 0.4, "nitrogen": 0}, "what": "one periodic stack of amorphous Si₀.₆Ho₀.₄O₁.₈ and 4H-SiC(0001), with two interfaces", "formula": "Ho14C120H24O75Si141", "method": "Quenched from the melt with the learned potential PET-MAD, and partly relaxed in r²SCAN (our DFT code) with the channel's inner planes held. The barriers use this stack's line-up, HSE06 edges for the channel, and dielectric-dependent PBE0 edges for the vibrating glass. The channel is two mirrored halves, whose backs are capped with hydrogen and face each other across a gap.", "check_against_measurements": {"summary": "Barriers for holes were compared with 18 photoemission values from three groups, mostly of simple oxides on GaN. A change of insulator within one group's values was 0.63 eV off, against 1.03 eV for predicting no change, but among the metal oxides alone it was hardly better than predicting no change. Barriers for electrons failed the same check (1.6 eV off, no better than no change), and oxynitrides, the interface's own dipole and the other properties are unchecked.", "properties": {"barrier for holes": {"bar": "missed, with an error in a change of 0.63 eV, where 0.5 was allowed and predicting no change gives 1.03", "least_change_taken_as_resolved": "0.65 eV"}}, "failed": {"barrier for electrons": "an error in a change of 1.63 eV, against a bar of 0.50 and 1.60 for predicting no change"}}, "known_limit": "Against 12 measured cases on GaN and SiC, ten of this method's conduction edges were within about 0.8 eV, as often high as low. MgO's was about 3 eV too low, and that of an oxide of Al and Ti 1.5 eV too high. So a change in the barrier for electrons between insulators was no better than predicting none. Where our DFT code holds a lanthanide's 4f shell in the core, it uses pslibrary's PAW files with an added f projector. That projector was set by agreement with VASP, so a repeat in VASP isn't wholly independent.", "caveats": ["The learned potential treated Ho as Y. DFT has Ho with its 4f shell in the core, so the edges leave out any 4f levels.", "By our own rule, a cell is partly crystallised if its cations' strongest Bragg peak is over half a perfect crystal's. Glassy ones have 0.15 to 0.4 of it, and some lie between.", "The hybrid's gaps of these glasses can miss those of real films by about 2 eV either way. Silica's is 9.9 eV against a measured 8.9 (Afanas'ev and Stesmans, 2000), and MgO's barriers on GaN are 2.3 eV for holes and 0.1 for electrons, against a measured 1.2 and 2.8 (Supardan and colleagues, 2019)."], "against_photoemission": "This very pair wasn't compared. In the check's SiO₂ on 4H-SiC, the insulator's conduction edge over the channel's valence edge is 0.13 eV above one group's measured value, and the barrier for holes is 0.88 eV above one group's measured value. This design may miss by another amount.", "quench_ps": 13.8, "partly_crystallised": false, "strongest_bragg_peak_of_the_cations": 0.201, "barriers_ev": {"electrons": 1.669, "holes": 2.908}, "r2scan_gap_at_one_k_point_ev": 2.416, "largest_force_left_ev_angstrom": 0.146, "structure_from_learned_potential": {"lattice_angstrom": [[9.228, 5.328, 0.0], [-9.228, 5.328, 0.0], [0.0, 0.0, 44.931]], "sites_fractional": [["Si", 0.0002, 0.504, 0.6081], ["Si", 0.1696, 0.8367, 0.6097], ["Si", 0.9962, 0.0018, 0.6085], ["Si", 0.1633, 0.3368, 0.6087], ["Si", 0.3296, 0.6675, 0.6092], ["Si", 0.3304, 0.1649, 0.6114], ["Si", 0.5034, 0.5046, 0.6122], ["Si", 0.6614, 0.8368, 0.6096], ["Si", 0.4971, 0.0019, 0.6086], ["Si", 0.6677, 0.3357, 0.6098], ["Si", 0.8391, 0.6763, 0.6104], ["Si", 0.8222, 0.1681, 0.611], ["C", 0.1662, 0.6687, 0.5946], ["C", 0.3321, 0.0035, 0.595], ["C", 0.1649, 0.1698, 0.5969], ["C", 0.3347, 0.5015, 0.5966], ["C", 0.4956, 0.8327, 0.5955], ["C", 0.4985, 0.3356, 0.5979], ["C", 0.6679, 0.6706, 0.5972], ["C", 0.8293, 0.0036, 0.5965], ["C", 0.6632, 0.1692, 0.5946], ["C", 0.8335, 0.506, 0.5965], ["C", 0.0019, 0.8384, 0.5953], ["C", 0.9947, 0.3325, 0.5959], ["Si", 0.1669, 0.6674, 0.5533], ["Si", 0.3332, 0.001, 0.5537], ["Si", 0.1666, 0.1671, 0.554], ["Si", 0.3341, 0.5003, 0.5541], ["Si", 0.4988, 0.8329, 0.5536], ["Si", 0.4995, 0.3334, 0.5547], ["Si", 0.6667, 0.6671, 0.5544], ["Si", 0.8323, 0.0008, 0.554], ["Si", 0.6662, 0.1672, 0.5535], ["Si", 0.8334, 0.5014, 0.554], ["Si", 0.0004, 0.834, 0.5536], ["Si", 0.9986, 0.3326, 0.5538], ["C", 0.1667, 0.5, 0.54], ["C", 0.3333, 0.8333, 0.54], ["C", 0.1667, 1.0, 0.54], ["C", 0.3333, 0.3333, 0.54], ["C", 0.5, 0.6667, 0.54], ["C", 0.5, 0.1667, 0.54], ["C", 0.6667, 0.5, 0.54], ["C", 0.8333, 0.8333, 0.54], ["C", 0.6667, 1.0, 0.54], ["C", 0.8333, 0.3333, 0.54], ["C", 0.0, 0.6667, 0.54], ["C", 0.0, 0.1667, 0.54], ["Si", 0.1667, 0.5, 0.4978], ["Si", 0.3333, 0.8333, 0.4978], ["Si", 0.1667, 1.0, 0.4978], ["Si", 0.3333, 0.3333, 0.4978], ["Si", 0.5, 0.6667, 0.4978], ["Si", 0.5, 0.1667, 0.4978], ["Si", 0.6667, 0.5, 0.4978], ["Si", 0.8333, 0.8333, 0.4978], ["Si", 0.6667, 1.0, 0.4978], ["Si", 0.8333, 0.3333, 0.4978], ["Si", 0.0, 0.6667, 0.4978], ["Si", 0.0, 0.1667, 0.4978], ["C", 0.1667, 0.6667, 0.4838], ["C", 0.3333, 0.0, 0.4838], ["C", 0.1667, 0.1667, 0.4838], ["C", 0.3333, 0.5, 0.4838], ["C", 0.5, 0.8333, 0.4838], ["C", 0.5, 0.3333, 0.4838], ["C", 0.6667, 0.6667, 0.4838], ["C", 0.8333, 0.0, 0.4838], ["C", 0.6667, 0.1667, 0.4838], ["C", 0.8333, 0.5, 0.4838], ["C", 0.0, 0.8333, 0.4838], ["C", 0.0, 0.3333, 0.4838], ["Si", 0.1667, 0.6667, 0.4418], ["Si", 0.3333, 0.0, 0.4418], ["Si", 0.1667, 0.1667, 0.4418], ["Si", 0.3333, 0.5, 0.4418], ["Si", 0.5, 0.8333, 0.4418], ["Si", 0.5, 0.3333, 0.4418], ["Si", 0.6667, 0.6667, 0.4418], ["Si", 0.8333, 0.0, 0.4418], ["Si", 0.6667, 0.1667, 0.4418], ["Si", 0.8333, 0.5, 0.4418], ["Si", 0.0, 0.8333, 0.4418], ["Si", 0.0, 0.3333, 0.4418], ["C", 1.0, 0.5, 0.4279], ["C", 0.1667, 0.8333, 0.4279], ["C", 0.0, 0.0, 0.4279], ["C", 0.1667, 0.3333, 0.4279], ["C", 0.3333, 0.6667, 0.4279], ["C", 0.3333, 0.1667, 0.4279], ["C", 0.5, 0.5, 0.4279], ["C", 0.6667, 0.8333, 0.4279], ["C", 0.5, 1.0, 0.4279], ["C", 0.6667, 0.3333, 0.4279], ["C", 0.8333, 0.6667, 0.4279], ["C", 0.8333, 0.1667, 0.4279], ["Si", 1.0, 0.5, 0.3858], ["Si", 0.1667, 0.8333, 0.3858], ["Si", 0.0, 0.0, 0.3858], ["Si", 0.1667, 0.3333, 0.3858], ["Si", 0.3333, 0.6667, 0.3858], ["Si", 0.3333, 0.1667, 0.3858], ["Si", 0.5, 0.5, 0.3858], ["Si", 0.6667, 0.8333, 0.3858], ["Si", 0.5, 1.0, 0.3858], ["Si", 0.6667, 0.3333, 0.3858], ["Si", 0.8333, 0.6667, 0.3858], ["Si", 0.8333, 0.1667, 0.3858], ["C", 0.1667, 0.6667, 0.3717], ["C", 0.3333, 0.0, 0.3717], ["C", 0.1667, 0.1667, 0.3717], ["C", 0.3333, 0.5, 0.3717], ["C", 0.5, 0.8333, 0.3717], ["C", 0.5, 0.3333, 0.3717], ["C", 0.6667, 0.6667, 0.3717], ["C", 0.8333, 0.0, 0.3717], ["C", 0.6667, 0.1667, 0.3717], ["C", 0.8333, 0.5, 0.3717], ["C", 0.0, 0.8333, 0.3717], ["C", 0.0, 0.3333, 0.3717], ["H", 0.1667, 0.6667, 0.3479], ["H", 0.3333, 0.0, 0.3479], ["H", 0.1667, 0.1667, 0.3479], ["H", 0.3333, 0.5, 0.3479], ["H", 0.5, 0.8333, 0.3479], ["H", 0.5, 0.3333, 0.3479], ["H", 0.6667, 0.6667, 0.3479], ["H", 0.8333, 0.0, 0.3479], ["H", 0.6667, 0.1667, 0.3479], ["H", 0.8333, 0.5, 0.3479], ["H", 0.0, 0.8333, 0.3479], ["H", 0.0, 0.3333, 0.3479], ["Si", 0.0038, 0.4997, 0.0], ["Si", 0.166, 0.8326, 0.9981], ["Si", 0.9976, 0.9954, 0.9976], ["Si", 0.1701, 0.3324, 0.0015], ["Si", 0.3358, 0.6691, 0.0004], ["Si", 0.3346, 0.1709, 0.998], ["Si", 0.5075, 0.5033, 0.0008], ["Si", 0.6668, 0.8329, 0.0003], ["Si", 0.5092, 0.0121, 0.9972], ["Si", 0.674, 0.3351, 0.001], ["Si", 0.8293, 0.6678, 0.0], ["Si", 0.836, 0.1645, 0.0007], ["C", 0.1688, 0.6671, 0.0137], ["C", 0.3364, 0.0024, 0.0114], ["C", 0.1654, 0.164, 0.0131], ["C", 0.338, 0.5023, 0.0141], ["C", 0.5013, 0.8389, 0.0119], ["C", 0.5043, 0.3349, 0.0136], ["C", 0.6673, 0.6691, 0.0154], ["C", 0.8338, 0.9972, 0.0141], ["C", 0.6707, 0.1685, 0.0148], ["C", 0.8385, 0.5041, 0.0132], ["C", 0.9997, 0.8321, 0.0134], ["C", 0.0028, 0.3339, 0.0143], ["Si", 0.1668, 0.6668, 0.0559], ["Si", 0.3341, 0.0006, 0.0547], ["Si", 0.1659, 0.1655, 0.0555], ["Si", 0.3343, 0.5005, 0.0562], ["Si", 0.5001, 0.835, 0.0554], ["Si", 0.5004, 0.3332, 0.0558], ["Si", 0.6671, 0.6674, 0.0566], ["Si", 0.8337, 0.9991, 0.0559], ["Si", 0.6666, 0.1664, 0.0562], ["Si", 0.8347, 0.5011, 0.0559], ["Si", 0.9999, 0.8334, 0.0554], ["Si", 0.0003, 0.3334, 0.0562], ["C", 0.1667, 0.5, 0.0699], ["C", 0.3333, 0.8333, 0.0699], ["C", 0.1667, 1.0, 0.0699], ["C", 0.3333, 0.3333, 0.0699], ["C", 0.5, 0.6667, 0.0699], ["C", 0.5, 0.1667, 0.0699], ["C", 0.6667, 0.5, 0.0699], ["C", 0.8333, 0.8333, 0.0699], ["C", 0.6667, 1.0, 0.0699], ["C", 0.8333, 0.3333, 0.0699], ["C", 0.0, 0.6667, 0.0699], ["C", 0.0, 0.1667, 0.0699], ["Si", 0.1667, 0.5, 0.1121], ["Si", 0.3333, 0.8333, 0.1121], ["Si", 0.1667, 1.0, 0.1121], ["Si", 0.3333, 0.3333, 0.1121], ["Si", 0.5, 0.6667, 0.1121], ["Si", 0.5, 0.1667, 0.1121], ["Si", 0.6667, 0.5, 0.1121], ["Si", 0.8333, 0.8333, 0.1121], ["Si", 0.6667, 1.0, 0.1121], ["Si", 0.8333, 0.3333, 0.1121], ["Si", 0.0, 0.6667, 0.1121], ["Si", 0.0, 0.1667, 0.1121], ["C", 0.1667, 0.6667, 0.1261], ["C", 0.3333, 0.0, 0.1261], ["C", 0.1667, 0.1667, 0.1261], ["C", 0.3333, 0.5, 0.1261], ["C", 0.5, 0.8333, 0.1261], ["C", 0.5, 0.3333, 0.1261], ["C", 0.6667, 0.6667, 0.1261], ["C", 0.8333, 0.0, 0.1261], ["C", 0.6667, 0.1667, 0.1261], ["C", 0.8333, 0.5, 0.1261], ["C", 0.0, 0.8333, 0.1261], ["C", 0.0, 0.3333, 0.1261], ["Si", 0.1667, 0.6667, 0.1681], ["Si", 0.3333, 0.0, 0.1681], ["Si", 0.1667, 0.1667, 0.1681], ["Si", 0.3333, 0.5, 0.1681], ["Si", 0.5, 0.8333, 0.1681], ["Si", 0.5, 0.3333, 0.1681], ["Si", 0.6667, 0.6667, 0.1681], ["Si", 0.8333, 0.0, 0.1681], ["Si", 0.6667, 0.1667, 0.1681], ["Si", 0.8333, 0.5, 0.1681], ["Si", 0.0, 0.8333, 0.1681], ["Si", 0.0, 0.3333, 0.1681], ["C", 1.0, 0.5, 0.182], ["C", 0.1667, 0.8333, 0.182], ["C", 0.0, 0.0, 0.182], ["C", 0.1667, 0.3333, 0.182], ["C", 0.3333, 0.6667, 0.182], ["C", 0.3333, 0.1667, 0.182], ["C", 0.5, 0.5, 0.182], ["C", 0.6667, 0.8333, 0.182], ["C", 0.5, 1.0, 0.182], ["C", 0.6667, 0.3333, 0.182], ["C", 0.8333, 0.6667, 0.182], ["C", 0.8333, 0.1667, 0.182], ["Si", 1.0, 0.5, 0.2242], ["Si", 0.1667, 0.8333, 0.2242], ["Si", 0.0, 0.0, 0.2242], ["Si", 0.1667, 0.3333, 0.2242], ["Si", 0.3333, 0.6667, 0.2242], ["Si", 0.3333, 0.1667, 0.2242], ["Si", 0.5, 0.5, 0.2242], ["Si", 0.6667, 0.8333, 0.2242], ["Si", 0.5, 1.0, 0.2242], ["Si", 0.6667, 0.3333, 0.2242], ["Si", 0.8333, 0.6667, 0.2242], ["Si", 0.8333, 0.1667, 0.2242], ["C", 0.1667, 0.6667, 0.2382], ["C", 0.3333, 0.0, 0.2382], ["C", 0.1667, 0.1667, 0.2382], ["C", 0.3333, 0.5, 0.2382], ["C", 0.5, 0.8333, 0.2382], ["C", 0.5, 0.3333, 0.2382], ["C", 0.6667, 0.6667, 0.2382], ["C", 0.8333, 0.0, 0.2382], ["C", 0.6667, 0.1667, 0.2382], ["C", 0.8333, 0.5, 0.2382], ["C", 0.0, 0.8333, 0.2382], ["C", 0.0, 0.3333, 0.2382], ["H", 0.1667, 0.6667, 0.262], ["H", 0.3333, 0.0, 0.262], ["H", 0.1667, 0.1667, 0.262], ["H", 0.3333, 0.5, 0.262], ["H", 0.5, 0.8333, 0.262], ["H", 0.5, 0.3333, 0.262], ["H", 0.6667, 0.6667, 0.262], ["H", 0.8333, 0.0, 0.262], ["H", 0.6667, 0.1667, 0.262], ["H", 0.8333, 0.5, 0.262], ["H", 0.0, 0.8333, 0.262], ["H", 0.0, 0.3333, 0.262], ["O", 0.1839, 0.4927, 0.9166], ["O", 0.7822, 0.3841, 0.8625], ["Si", 0.7129, 0.2369, 0.6694], ["O", 0.5689, 0.4282, 0.8745], ["Si", 0.6499, 0.9801, 0.7369], ["O", 0.9522, 0.656, 0.8079], ["O", 0.6978, 0.3352, 0.965], ["O", 0.6523, 0.9688, 0.6998], ["O", 0.6864, 0.6355, 0.8006], ["O", 0.1061, 0.1004, 0.8491], ["Si", 0.1419, 0.9417, 0.7233], ["Si", 0.9906, 0.3536, 0.7096], ["O", 0.6194, 0.5328, 0.7096], ["O", 0.8379, 0.5589, 0.9055], ["Si", 0.9494, 0.0303, 0.8336], ["O", 0.4877, 0.9264, 0.7462], ["O", 0.3675, 0.9327, 0.8848], ["Si", 0.3202, 0.4336, 0.7772], ["O", 0.52, 0.5197, 0.6489], ["Si", 0.1435, 0.0994, 0.8845], ["O", 0.8334, 0.1558, 0.9652], ["O", 0.8403, 0.0353, 0.8591], ["Ho", 0.5004, 0.2998, 0.7256], ["O", 0.3859, 0.6001, 0.7634], ["O", 0.8297, 0.3296, 0.7929], ["O", 0.3135, 0.1522, 0.6477], ["Ho", 0.1716, 0.1896, 0.6804], ["O", 0.7211, 0.8872, 0.75], ["O", 0.7851, 0.6448, 0.8528], ["Ho", 0.9827, 0.7848, 0.9317], ["O", 0.211, 0.8289, 0.7847], ["Ho", 0.8482, 0.2526, 0.8329], ["Si", 0.7446, 0.5061, 0.8754], ["O", 0.1677, 0.3086, 0.7666], ["Ho", 0.6167, 0.6456, 0.754], ["O", 0.027, 0.493, 0.9624], ["O", 0.1502, 0.8166, 0.9626], ["O", 0.0138, 0.2137, 0.7101], ["Si", 0.6541, 0.6817, 0.9427], ["O", 0.0431, 0.9528, 0.748], ["Si", 0.6492, 0.2013, 0.9416], ["O", 0.0626, 0.9187, 0.6897], ["Si", 0.1761, 0.4945, 0.9519], ["O", 0.6158, 0.9134, 0.8966], ["O", 0.5305, 0.5218, 0.9641], ["Si", 0.5036, 0.5289, 0.6851], ["O", 0.339, 0.6018, 0.8626], ["O", 0.6862, 0.3391, 0.6457], ["O", 0.5115, 0.6855, 0.6925], ["Ho", 0.837, 0.0234, 0.9289], ["O", 0.3375, 0.1953, 0.9628], ["O", 0.6967, 0.3588, 0.7465], ["O", 0.8507, 0.3289, 0.6913], ["Si", 0.8375, 0.7033, 0.8187], ["Ho", 0.964, 0.442, 0.9005], ["Ho", 0.5316, 0.5879, 0.8449], ["O", 0.4523, 0.4072, 0.7668], ["O", 0.3184, 0.649, 0.9627], ["Ho", 0.3898, 0.7252, 0.9065], ["O", 0.542, 0.0458, 0.9603], ["O", 0.7934, 0.1677, 0.6471], ["O", 0.569, 0.1776, 0.6907], ["Si", 0.6584, 0.9492, 0.862], ["O", 0.6292, 0.0771, 0.8492], ["O", 0.1829, 0.3556, 0.9646], ["Si", 0.6504, 0.8385, 0.6812], ["O", 0.7977, 0.6626, 0.9636], ["Si", 0.1284, 0.7345, 0.8128], ["O", 0.2803, 0.1039, 0.7139], ["Si", 0.9247, 0.8509, 0.6675], ["O", 0.3599, 0.3828, 0.695], ["O", 0.0195, 0.5043, 0.6443], ["O", 0.1117, 0.9297, 0.8911], ["O", 0.7852, 0.7915, 0.9192], ["Ho", 0.5129, 0.1706, 0.8757], ["O", 0.3125, 0.461, 0.8154], ["O", 0.5405, 0.2306, 0.9203], ["O", 0.913, 0.8769, 0.8196], ["Ho", 0.4114, 0.345, 0.9277], ["O", 0.3162, 0.2018, 0.8868], ["Ho", 0.2863, 0.74, 0.7529], ["O", 0.7972, 0.8347, 0.6891], ["O", 0.0476, 0.134, 0.906], ["O", 0.7684, 0.147, 0.7477], ["O", 0.165, 0.8245, 0.8434], ["O", 0.603, 0.8091, 0.8414], ["Si", 0.8102, 0.3174, 0.7581], ["O", 0.9378, 0.1258, 0.8072], ["O", 0.0635, 0.4015, 0.8538], ["O", 0.2066, 0.8343, 0.7194], ["Si", 0.2153, 0.5141, 0.8378], ["O", 0.1795, 0.6117, 0.8147], ["O", 0.9814, 0.9776, 0.9617], ["Si", 0.1586, 0.5062, 0.6591], ["O", 0.3064, 0.6423, 0.6461], ["O", 0.6508, 0.8451, 0.6456], ["Ho", 0.3469, 0.9824, 0.6761], ["O", 0.1294, 0.6955, 0.8973], ["O", 0.1789, 0.8374, 0.645], ["Ho", 0.9729, 0.1067, 0.7587], ["O", 0.5167, 0.6113, 0.917], ["O", 0.1384, 0.4909, 0.6946], ["O", 0.4989, 0.0009, 0.644], ["O", 0.862, 0.7069, 0.6469], ["O", 0.772, 0.2215, 0.9165], ["O", 0.9742, 0.4095, 0.7424], ["Si", 0.1965, 0.8443, 0.8788], ["O", 0.1588, 0.3551, 0.6465], ["O", 0.9868, 0.9969, 0.6457], ["O", 0.6525, 0.814, 0.9633]]}, "structure_after_r2scan": {"lattice_angstrom": [[9.228, 5.328, 0.0], [-9.228, 5.328, 0.0], [0.0, 0.0, 44.931]], "sites_fractional": [["Si", 0.0004, 0.5023, 0.6085], ["Si", 0.1694, 0.8352, 0.6098], ["Si", 0.9963, 0.0001, 0.6087], ["Si", 0.1638, 0.3353, 0.6089], ["Si", 0.3296, 0.6658, 0.6096], ["Si", 0.3312, 0.1638, 0.6115], ["Si", 0.504, 0.5025, 0.6123], ["Si", 0.6619, 0.8346, 0.6097], ["Si", 0.4983, 0.0007, 0.6089], ["Si", 0.6682, 0.3338, 0.6101], ["Si", 0.8392, 0.6744, 0.6104], ["Si", 0.8231, 0.166, 0.6109], ["C", 0.1662, 0.6674, 0.595], ["C", 0.3329, 0.0022, 0.5952], ["C", 0.1651, 0.1684, 0.5972], ["C", 0.3352, 0.5003, 0.5969], ["C", 0.496, 0.8313, 0.5958], ["C", 0.4994, 0.3342, 0.598], ["C", 0.6679, 0.6689, 0.5973], ["C", 0.8298, 0.0017, 0.5966], ["C", 0.6639, 0.168, 0.5947], ["C", 0.8337, 0.5043, 0.5969], ["C", 0.002, 0.8371, 0.5954], ["C", 0.9954, 0.3314, 0.5961], ["Si", 0.1669, 0.6672, 0.5535], ["Si", 0.3334, 0.0007, 0.5538], ["Si", 0.1666, 0.1669, 0.5541], ["Si", 0.3342, 0.5001, 0.5542], ["Si", 0.4987, 0.8325, 0.5538], ["Si", 0.4997, 0.333, 0.5548], ["Si", 0.6668, 0.6668, 0.5545], ["Si", 0.8323, 0.0005, 0.5541], ["Si", 0.6661, 0.1669, 0.5536], ["Si", 0.8335, 0.5011, 0.5541], ["Si", 0.0005, 0.8338, 0.5537], ["Si", 0.9986, 0.3323, 0.5539], ["C", 0.1667, 0.5, 0.54], ["C", 0.3333, 0.8333, 0.54], ["C", 0.1667, 1.0, 0.54], ["C", 0.3333, 0.3333, 0.54], ["C", 0.5, 0.6667, 0.54], ["C", 0.5, 0.1667, 0.54], ["C", 0.6667, 0.5, 0.54], ["C", 0.8333, 0.8333, 0.54], ["C", 0.6667, 1.0, 0.54], ["C", 0.8333, 0.3333, 0.54], ["C", 0.0, 0.6667, 0.54], ["C", 0.0, 0.1667, 0.54], ["Si", 0.1667, 0.5, 0.4978], ["Si", 0.3333, 0.8333, 0.4978], ["Si", 0.1667, 1.0, 0.4978], ["Si", 0.3333, 0.3333, 0.4978], ["Si", 0.5, 0.6667, 0.4978], ["Si", 0.5, 0.1667, 0.4978], ["Si", 0.6667, 0.5, 0.4978], ["Si", 0.8333, 0.8333, 0.4978], ["Si", 0.6667, 1.0, 0.4978], ["Si", 0.8333, 0.3333, 0.4978], ["Si", 0.0, 0.6667, 0.4978], ["Si", 0.0, 0.1667, 0.4978], ["C", 0.1667, 0.6667, 0.4838], ["C", 0.3333, 0.0, 0.4838], ["C", 0.1667, 0.1667, 0.4838], ["C", 0.3333, 0.5, 0.4838], ["C", 0.5, 0.8333, 0.4838], ["C", 0.5, 0.3333, 0.4838], ["C", 0.6667, 0.6667, 0.4838], ["C", 0.8333, 0.0, 0.4838], ["C", 0.6667, 0.1667, 0.4838], ["C", 0.8333, 0.5, 0.4838], ["C", 0.0, 0.8333, 0.4838], ["C", 0.0, 0.3333, 0.4838], ["Si", 0.1667, 0.6667, 0.4418], ["Si", 0.3333, 0.0, 0.4418], ["Si", 0.1667, 0.1667, 0.4418], ["Si", 0.3333, 0.5, 0.4418], ["Si", 0.5, 0.8333, 0.4418], ["Si", 0.5, 0.3333, 0.4418], ["Si", 0.6667, 0.6667, 0.4418], ["Si", 0.8333, 0.0, 0.4418], ["Si", 0.6667, 0.1667, 0.4418], ["Si", 0.8333, 0.5, 0.4418], ["Si", 0.0, 0.8333, 0.4418], ["Si", 0.0, 0.3333, 0.4418], ["C", 1.0, 0.5, 0.4279], ["C", 0.1667, 0.8333, 0.4279], ["C", 0.0, 0.0, 0.4279], ["C", 0.1667, 0.3333, 0.4279], ["C", 0.3333, 0.6667, 0.4279], ["C", 0.3333, 0.1667, 0.4279], ["C", 0.5, 0.5, 0.4279], ["C", 0.6667, 0.8333, 0.4279], ["C", 0.5, 1.0, 0.4279], ["C", 0.6667, 0.3333, 0.4279], ["C", 0.8333, 0.6667, 0.4279], ["C", 0.8333, 0.1667, 0.4279], ["Si", 1.0, 0.5, 0.3858], ["Si", 0.1667, 0.8333, 0.3858], ["Si", 0.0, 0.0, 0.3858], ["Si", 0.1667, 0.3333, 0.3858], ["Si", 0.3333, 0.6667, 0.3858], ["Si", 0.3333, 0.1667, 0.3858], ["Si", 0.5, 0.5, 0.3858], ["Si", 0.6667, 0.8333, 0.3858], ["Si", 0.5, 1.0, 0.3858], ["Si", 0.6667, 0.3333, 0.3858], ["Si", 0.8333, 0.6667, 0.3858], ["Si", 0.8333, 0.1667, 0.3858], ["C", 0.1667, 0.6667, 0.3717], ["C", 0.3333, 0.0, 0.3717], ["C", 0.1667, 0.1667, 0.3717], ["C", 0.3333, 0.5, 0.3717], ["C", 0.5, 0.8333, 0.3717], ["C", 0.5, 0.3333, 0.3717], ["C", 0.6667, 0.6667, 0.3717], ["C", 0.8333, 0.0, 0.3717], ["C", 0.6667, 0.1667, 0.3717], ["C", 0.8333, 0.5, 0.3717], ["C", 0.0, 0.8333, 0.3717], ["C", 0.0, 0.3333, 0.3717], ["H", 0.1667, 0.6667, 0.3479], ["H", 0.3333, 0.0, 0.3479], ["H", 0.1667, 0.1667, 0.3479], ["H", 0.3333, 0.5, 0.3479], ["H", 0.5, 0.8333, 0.3479], ["H", 0.5, 0.3333, 0.3479], ["H", 0.6667, 0.6667, 0.3479], ["H", 0.8333, 0.0, 0.3479], ["H", 0.6667, 0.1667, 0.3479], ["H", 0.8333, 0.5, 0.3479], ["H", 0.0, 0.8333, 0.3479], ["H", 0.0, 0.3333, 0.3479], ["Si", 0.0033, 0.4977, 0.0002], ["Si", 0.1631, 0.8295, 0.9978], ["Si", 0.9976, 0.9963, 0.9988], ["Si", 0.1677, 0.3297, 0.0017], ["Si", 0.3352, 0.6656, 0.0007], ["Si", 0.3346, 0.1678, 0.9983], ["Si", 0.5063, 0.4998, 0.0008], ["Si", 0.6658, 0.8289, 0.0001], ["Si", 0.5062, 0.0046, 0.998], ["Si", 0.6703, 0.3306, 0.0005], ["Si", 0.83, 0.6652, 0.0005], ["Si", 0.8298, 0.1621, 0.0018], ["C", 0.1682, 0.6654, 0.0137], ["C", 0.3341, 0.9983, 0.0113], ["C", 0.1663, 0.1633, 0.0135], ["C", 0.3369, 0.4991, 0.0141], ["C", 0.5008, 0.834, 0.0124], ["C", 0.5032, 0.3322, 0.0138], ["C", 0.6671, 0.6663, 0.0153], ["C", 0.8313, 0.9961, 0.0141], ["C", 0.6668, 0.1658, 0.0155], ["C", 0.8366, 0.5001, 0.0129], ["C", 0.9989, 0.8308, 0.0136], ["C", 0.9995, 0.3304, 0.0144], ["Si", 0.1667, 0.6667, 0.0558], ["Si", 0.3334, 0.9997, 0.0547], ["Si", 0.1664, 0.1655, 0.0556], ["Si", 0.3343, 0.4999, 0.0561], ["Si", 0.5, 0.8338, 0.0555], ["Si", 0.5005, 0.3328, 0.0558], ["Si", 0.6669, 0.667, 0.0566], ["Si", 0.8328, 0.9988, 0.0559], ["Si", 0.6658, 0.1662, 0.0565], ["Si", 0.8344, 0.5003, 0.0557], ["Si", 0.9998, 0.833, 0.0555], ["Si", 0.9996, 0.3327, 0.0563], ["C", 0.1667, 0.5, 0.0699], ["C", 0.3333, 0.8333, 0.0699], ["C", 0.1667, 1.0, 0.0699], ["C", 0.3333, 0.3333, 0.0699], ["C", 0.5, 0.6667, 0.0699], ["C", 0.5, 0.1667, 0.0699], ["C", 0.6667, 0.5, 0.0699], ["C", 0.8333, 0.8333, 0.0699], ["C", 0.6667, 1.0, 0.0699], ["C", 0.8333, 0.3333, 0.0699], ["C", 0.0, 0.6667, 0.0699], ["C", 0.0, 0.1667, 0.0699], ["Si", 0.1667, 0.5, 0.1121], ["Si", 0.3333, 0.8333, 0.1121], ["Si", 0.1667, 1.0, 0.1121], ["Si", 0.3333, 0.3333, 0.1121], ["Si", 0.5, 0.6667, 0.1121], ["Si", 0.5, 0.1667, 0.1121], ["Si", 0.6667, 0.5, 0.1121], ["Si", 0.8333, 0.8333, 0.1121], ["Si", 0.6667, 1.0, 0.1121], ["Si", 0.8333, 0.3333, 0.1121], ["Si", 0.0, 0.6667, 0.1121], ["Si", 0.0, 0.1667, 0.1121], ["C", 0.1667, 0.6667, 0.1261], ["C", 0.3333, 0.0, 0.1261], ["C", 0.1667, 0.1667, 0.1261], ["C", 0.3333, 0.5, 0.1261], ["C", 0.5, 0.8333, 0.1261], ["C", 0.5, 0.3333, 0.1261], ["C", 0.6667, 0.6667, 0.1261], ["C", 0.8333, 0.0, 0.1261], ["C", 0.6667, 0.1667, 0.1261], ["C", 0.8333, 0.5, 0.1261], ["C", 0.0, 0.8333, 0.1261], ["C", 0.0, 0.3333, 0.1261], ["Si", 0.1667, 0.6667, 0.1681], ["Si", 0.3333, 0.0, 0.1681], ["Si", 0.1667, 0.1667, 0.1681], ["Si", 0.3333, 0.5, 0.1681], ["Si", 0.5, 0.8333, 0.1681], ["Si", 0.5, 0.3333, 0.1681], ["Si", 0.6667, 0.6667, 0.1681], ["Si", 0.8333, 0.0, 0.1681], ["Si", 0.6667, 0.1667, 0.1681], ["Si", 0.8333, 0.5, 0.1681], ["Si", 0.0, 0.8333, 0.1681], ["Si", 0.0, 0.3333, 0.1681], ["C", 1.0, 0.5, 0.182], ["C", 0.1667, 0.8333, 0.182], ["C", 0.0, 0.0, 0.182], ["C", 0.1667, 0.3333, 0.182], ["C", 0.3333, 0.6667, 0.182], ["C", 0.3333, 0.1667, 0.182], ["C", 0.5, 0.5, 0.182], ["C", 0.6667, 0.8333, 0.182], ["C", 0.5, 1.0, 0.182], ["C", 0.6667, 0.3333, 0.182], ["C", 0.8333, 0.6667, 0.182], ["C", 0.8333, 0.1667, 0.182], ["Si", 1.0, 0.5, 0.2242], ["Si", 0.1667, 0.8333, 0.2242], ["Si", 0.0, 0.0, 0.2242], ["Si", 0.1667, 0.3333, 0.2242], ["Si", 0.3333, 0.6667, 0.2242], ["Si", 0.3333, 0.1667, 0.2242], ["Si", 0.5, 0.5, 0.2242], ["Si", 0.6667, 0.8333, 0.2242], ["Si", 0.5, 1.0, 0.2242], ["Si", 0.6667, 0.3333, 0.2242], ["Si", 0.8333, 0.6667, 0.2242], ["Si", 0.8333, 0.1667, 0.2242], ["C", 0.1667, 0.6667, 0.2382], ["C", 0.3333, 0.0, 0.2382], ["C", 0.1667, 0.1667, 0.2382], ["C", 0.3333, 0.5, 0.2382], ["C", 0.5, 0.8333, 0.2382], ["C", 0.5, 0.3333, 0.2382], ["C", 0.6667, 0.6667, 0.2382], ["C", 0.8333, 0.0, 0.2382], ["C", 0.6667, 0.1667, 0.2382], ["C", 0.8333, 0.5, 0.2382], ["C", 0.0, 0.8333, 0.2382], ["C", 0.0, 0.3333, 0.2382], ["H", 0.1667, 0.6667, 0.262], ["H", 0.3333, 0.0, 0.262], ["H", 0.1667, 0.1667, 0.262], ["H", 0.3333, 0.5, 0.262], ["H", 0.5, 0.8333, 0.262], ["H", 0.5, 0.3333, 0.262], ["H", 0.6667, 0.6667, 0.262], ["H", 0.8333, 0.0, 0.262], ["H", 0.6667, 0.1667, 0.262], ["H", 0.8333, 0.5, 0.262], ["H", 0.0, 0.8333, 0.262], ["H", 0.0, 0.3333, 0.262], ["O", 0.1885, 0.4966, 0.9168], ["O", 0.8081, 0.3763, 0.8603], ["Si", 0.7119, 0.2291, 0.6691], ["O", 0.5703, 0.3876, 0.872], ["Si", 0.6502, 0.9625, 0.7374], ["O", 0.9501, 0.6308, 0.8091], ["O", 0.6834, 0.32, 0.964], ["O", 0.6506, 0.9573, 0.7003], ["O", 0.6881, 0.6197, 0.8019], ["O", 0.1181, 0.0868, 0.8503], ["Si", 0.1477, 0.9382, 0.723], ["Si", 0.9893, 0.3435, 0.7097], ["O", 0.6184, 0.5218, 0.7102], ["O", 0.8152, 0.5152, 0.9073], ["Si", 0.9608, 0.0121, 0.8347], ["O", 0.489, 0.9078, 0.7477], ["O", 0.3563, 0.8872, 0.8854], ["Si", 0.321, 0.4182, 0.7773], ["O", 0.5212, 0.5126, 0.6492], ["Si", 0.1529, 0.0837, 0.8861], ["O", 0.8092, 0.1528, 0.9656], ["O", 0.8467, 0.0132, 0.8594], ["Ho", 0.5037, 0.2911, 0.7255], ["O", 0.3874, 0.5855, 0.7639], ["O", 0.8341, 0.3049, 0.7935], ["O", 0.3151, 0.15, 0.648], ["Ho", 0.1726, 0.1845, 0.6803], ["O", 0.721, 0.8685, 0.7501], ["O", 0.7836, 0.62, 0.8542], ["Ho", 0.9776, 0.7456, 0.929], ["O", 0.2038, 0.7785, 0.7828], ["Ho", 0.8506, 0.2253, 0.8333], ["Si", 0.7459, 0.4748, 0.8745], ["O", 0.1673, 0.2955, 0.7667], ["Ho", 0.6165, 0.6294, 0.7557], ["O", 0.0277, 0.4935, 0.9626], ["O", 0.1399, 0.8079, 0.9623], ["O", 0.0168, 0.2065, 0.7102], ["Si", 0.6663, 0.6758, 0.9431], ["O", 0.052, 0.9461, 0.7489], ["Si", 0.6769, 0.1803, 0.9445], ["O", 0.0637, 0.9162, 0.6901], ["Si", 0.176, 0.4926, 0.9519], ["O", 0.6266, 0.907, 0.8993], ["O", 0.5345, 0.5148, 0.9642], ["Si", 0.5044, 0.5199, 0.6853], ["O", 0.3399, 0.5612, 0.8647], ["O", 0.6864, 0.334, 0.6461], ["O", 0.5126, 0.6765, 0.6927], ["Ho", 0.852, 0.0167, 0.9298], ["O", 0.3438, 0.1915, 0.9629], ["O", 0.6897, 0.3345, 0.7487], ["O", 0.849, 0.3186, 0.6916], ["Si", 0.8391, 0.6818, 0.8202], ["Ho", 0.968, 0.4173, 0.8983], ["Ho", 0.5324, 0.5571, 0.8463], ["O", 0.453, 0.3918, 0.7669], ["O", 0.3208, 0.6438, 0.963], ["Ho", 0.4095, 0.7017, 0.9056], ["O", 0.541, 0.0285, 0.9619], ["O", 0.7943, 0.1621, 0.6471], ["O", 0.5695, 0.1715, 0.691], ["Si", 0.6672, 0.9292, 0.8644], ["O", 0.6342, 0.0525, 0.8502], ["O", 0.1718, 0.3498, 0.9651], ["Si", 0.6511, 0.8297, 0.6813], ["O", 0.8018, 0.656, 0.9637], ["Si", 0.1264, 0.7041, 0.813], ["O", 0.2827, 0.1017, 0.7137], ["Si", 0.9272, 0.8477, 0.6674], ["O", 0.3593, 0.376, 0.6954], ["O", 0.0195, 0.5008, 0.6449], ["O", 0.1145, 0.9104, 0.8911], ["O", 0.8004, 0.7871, 0.9199], ["Ho", 0.5011, 0.1246, 0.8767], ["O", 0.3152, 0.4395, 0.8155], ["O", 0.5611, 0.1905, 0.9193], ["O", 0.9206, 0.8551, 0.8223], ["Ho", 0.4658, 0.3281, 0.9292], ["O", 0.3255, 0.1777, 0.8911], ["Ho", 0.2875, 0.7195, 0.7482], ["O", 0.799, 0.8287, 0.6893], ["O", 0.0527, 0.1185, 0.906], ["O", 0.7704, 0.1286, 0.7481], ["O", 0.173, 0.8153, 0.841], ["O", 0.5998, 0.7776, 0.8474], ["Si", 0.8085, 0.2972, 0.7589], ["O", 0.9459, 0.1028, 0.8075], ["O", 0.0654, 0.3601, 0.855], ["O", 0.2163, 0.8347, 0.7181], ["Si", 0.215, 0.4807, 0.8396], ["O", 0.1723, 0.5825, 0.8205], ["O", 0.9805, 0.9872, 0.9633], ["Si", 0.1583, 0.5018, 0.6594], ["O", 0.3056, 0.6396, 0.6467], ["O", 0.6511, 0.839, 0.6458], ["Ho", 0.3471, 0.9833, 0.6749], ["O", 0.0907, 0.663, 0.893], ["O", 0.1781, 0.837, 0.6453], ["Ho", 0.9757, 0.0949, 0.759], ["O", 0.538, 0.5981, 0.9155], ["O", 0.1374, 0.4858, 0.6952], ["O", 0.5024, 0.0005, 0.6444], ["O", 0.8631, 0.7036, 0.647], ["O", 0.7998, 0.2113, 0.9166], ["O", 0.9704, 0.3946, 0.7427], ["Si", 0.1868, 0.8159, 0.877], ["O", 0.1592, 0.3515, 0.647], ["O", 0.9883, 0.9944, 0.6461], ["O", 0.6565, 0.8062, 0.9629]]}, "definitions": "The barrier for holes is the channel's valence edge less the insulator's, and that for electrons is the insulator's conduction edge less the channel's. By our own rule, the glass's valence edge passes over one filled level for every 20 anions, which in oxides usually puts it 0.2 to 0.7 eV under the highest, and with nitrogen can put it further. Its conduction edge passes over up to as many empty levels that are spread over fewer than ten atoms.", "run_times": ["r²SCAN and HSE06 on the channel's crystal in our DFT code (8 atoms): 8 s on 16 vCPUs (Intel Xeon).", "melt, quench and vibrations of the glass with PET-MAD, 6 runs (112 atoms): 2,403 to 2,603 s each on 4 vCPUs (AMD EPYC).", "r²SCAN relaxation of the glass in our DFT code, 6 runs (112 atoms): 119 to 552 s each on 16 vCPUs (AMD EPYC, Intel Xeon).", "levels of the glass in our DFT code, once with HSE06 and twice with dielectric-dependent PBE0, 6 runs (112 atoms): 223 to 451 s each on 16 vCPUs (AMD EPYC, Intel Xeon).", "melt and quench of the insulator on the channel with PET-MAD, 10 runs (278 atoms): 1,169 to 2,249 s each on 16 vCPUs (AMD EPYC).", "r²SCAN relaxation of the stack in our DFT code, 10 runs (374 atoms): 228 to 746 s each on 16 vCPUs (Intel Xeon)."]}